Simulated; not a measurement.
{"formula": "Rb2Co2PaO6", "space_group": "Cm", "property": "relaxed structure and formation energy", "method": {"name": "r²SCAN+U (U = 2.3 eV on Co)", "program": "dft", "known_error": "On oxides and halides with a U in our tests, it missed measured formation enthalpies by 0.03 eV per atom and volumes by 1% on average."}, "notes": ["A learned potential took the relaxation's first steps, and DFT finished it. No distortion of lower symmetry was looked for, except any that an order of spins or orbitals brings, so the crystal may be unstable against one.", "The values with spin–orbit coupling rest on a further run, with no atom moved and the spins started along c. All the others leave it out. With Pa to Cm we haven't tested the coupling's effect on the formation energy against measurement, and it can differ much between functionals and between programs.", "The hull is built from a list of measured and predicted phases of these elements, in the same method. Most of those were relaxed by a learned potential and then loosely by DFT, which in a few left the potential's cell as it was.", "The energies of the metals with a U, and of O₂, F₂ and Cl₂, each have a shift that is fitted to measured formation enthalpies.", "A label such as Rb1 counts that element's sites, in the structure's order.", "The formation energy is relative to bcc Rb, Co's fitted energy, tetragonal Pa and O₂'s fitted energy.", "Our list of phases has no other structure of this formula, so none was compared.", "Few compounds of Pa have been made, so a missing competing phase is likelier than usual.", "Protactinium has no stable isotope, so this crystal is radioactive.", "In our tests on oxides, the gap in r²SCAN with a U missed measured ones by 0.5 eV on average, and was about as often too wide as too narrow.", "r²SCAN+U can choose the wrong magnetic order, or give one to a crystal that really has none.", "With a U, an order of the d orbitals can distort a crystal far more than it really does."], "caution": "Some of these results are doubtful; see the notes after them.", "structure": {"cell": {"a": 10.704, "b": 6.071, "c": 6.997, "beta": 121.76}, "sites": [["Rb", "2a", 0, 0, 0], ["Rb", "2a", 0.4309, 0, 0.2841], ["Co", "2a", 0.6219, 0, 0.8751], ["Co", "2a", 0.8046, 0, 0.4021], ["Pa", "2a", 0.2201, 0, 0.6515], ["O", "2a", 0.4536, 0, 0.8785], ["O", "2a", 0.9743, 0, 0.4142], ["O", "4b", 0.2125, 0.2463, 0.8559], ["O", "4b", 0.2276, 0.248, 0.4192]], "relaxed_in": "r²SCAN+U (U = 2.3 eV on Co)", "before_relaxation": {"source": "a calculated one from the Alexandria database", "space_group": "C2/m", "cell": {"a": 10.689, "b": 6.114, "c": 7.059, "beta": 119.64}, "sites": [["Rb", "4i", 0.2114, 0, 0.6373], ["Co", "4i", 0.4095, 0, 0.223], ["Pa", "2a", 0, 0, 0], ["O", "4i", 0.2351, 0, 0.2045], ["O", "8j", 0.0027, 0.2465, 0.7776]]}}, "values": {"formation_energy_eV_per_atom": -2.188, "energy_above_hull_meV_per_atom": 110, "band_gap_eV": 1.39, "gap_is_direct": false, "least_direct_gap_eV": 1.81, "density_g_per_cm3": 5.29, "volume_Å3_per_atom": 17.57, "magnetic_order": "ferrimagnetic", "kind_of_order_is_decided_in_this_method": true, "net_moment_μB_per_formula_unit": 1.0, "formation_energy_with_spin_orbit_eV_per_atom": -2.199, "band_gap_with_spin_orbit_eV": 1.35, "dimensions_of_bonding": 3, "is_polar": true, "nearest_neighbours_Å": {"Co–O": 1.77, "Pa–O": 2.1, "Rb–O": 2.97}, "neighbours": {"Rb1 and Rb2": "9 O at 2.97 to 3.29 Å [more O from 3.86 Å]", "Co1": "3 O (1 at 1.81 and 2 at 1.86 Å) [CoO₃ trigonal plane]", "Co2": "3 O at 1.77 Å [CoO₃ trigonal plane]", "Pa": "6 O (2 at 2.10, 1 at 2.14 and 3 at 2.25 Å) [PaO₆ octahedron, angles 84 to 94°]", "O1, O2, O3 and O4": "1 Co at 1.77 to 1.86 Å, 1 Pa at 2.10 to 2.25 Å and 3 Rb at 2.97 to 3.29 Å"}, "shortest_distances_of_other_pairs_Å": {"Co–Co": 3.14, "Rb–Co": 3.52, "Co–Pa": 3.72, "Rb–Pa": 3.76, "Rb–Rb": 3.91}, "lowest_mixture_of_other_formulas": [{"formula": "RbPaO3", "space_group": "Pm-3m", "share_of_atoms": 0.455, "formation_energy_eV_per_atom": -3.445, "structure_is_from": "the Materials Project"}, {"formula": "Rb4Co2O5", "space_group": "C2/c", "share_of_atoms": 0.25, "formation_energy_eV_per_atom": -1.423, "structure_is_by_analogy": true}, {"formula": "Co3O4", "space_group": "Fd-3m", "share_of_atoms": 0.159, "formation_energy_eV_per_atom": -1.309, "structure_is_from": "the Materials Project"}, {"formula": "CoO", "space_group": "P6_3mc", "share_of_atoms": 0.136, "formation_energy_eV_per_atom": -1.233, "structure_is_from": "the Materials Project"}], "energy_above_that_mixture_meV_per_atom": 110}, "notes_on_the_results": {"notes": ["The crystal's relaxation began in space group C2/m with 11 atoms in the primitive cell, and didn't keep that symmetry.", "Through its 3 O, each Co shares corners with 3 Pa. Through its 6 O, Pa shares corners with 6 Co. That count leaves out Rb.", "The CoO in the mixture lies 4 meV per atom below its usual form, which is in space group Fm-3m (COD 1533087).", "Occupations of the d shells' natural orbitals, out of 1 for each spin, with U = 2.3 eV on Co: Co1, majority 1.00 × 2, 0.99, 0.98, 0.96 and minority 0.99, 0.92, 0.21, 0.14, 0.07; Co2, majority 1.00 × 2, 0.99 × 2, 0.97 and minority 0.95, 0.37 × 2, 0.17 × 2.", "The electrons with a U may settle in several states, and this is the lowest that a search found in this cell. The orbitals with a U have less symmetry than the starting structure, and the atoms were free to follow.", "The band gap runs from the top of the valence bands at the zone-boundary point k = (1, 0, 0) in the majority spin to the bottom of the conduction bands at the zone-boundary point k = (1, 0, 0) in the other. The least direct gap within one spin lies at a point near k = (1, 0.39, −0.44). Here k is in the reciprocal axes of the conventional cell."]}, "run_times": {"relaxation_and_ground_state": ["The learned potential PET-OMat, first guess at the structure, which DFT may not use (11 atoms): 8 s on 4 vCPUs (AMD EPYC).", "r²SCAN+U single point, 16 runs: from 10 s (11 atoms, 3×3×3 k-mesh, spin-polarised, light settings) to 1.7 min (11 atoms, 60 k-points, spin-polarised, light settings) on 4 vCPUs, summing to 17 min.", "r²SCAN+U single point, 10 runs (spin-polarised, light settings): from 27 s (22 atoms, 30 k-points) to 3.5 min (44 atoms, 16 k-points) on 16 vCPUs, summing to 13 min.", "r²SCAN+U search for the lowest filling of the orbitals, 3 runs (11 atoms, 16 k-points, spin-polarised, light settings): 32 s to 1.8 min each on 4 vCPUs, summing to 3.6 min.", "r²SCAN+U relaxation, 7 runs (spin-polarised): from 53 s (11 atoms, 48 k-points, 5 steps) to 12 min (11 atoms, 100 k-points, 21 steps) on 16 vCPUs, summing to 33 min.", "r²SCAN+U single point with band energies, 2 runs (11 atoms, 6×6×6 k-mesh, spin-polarised): 30 s (bands at 107 k-points) and 40 s (bands at 73 k-points) on 16 vCPUs (AMD EPYC).", "r²SCAN+U single point with band energies (11 atoms, 36 k-points, bands at 15 k-points, spin-polarised): 64 s on 4 vCPUs (Intel Xeon).", "r²SCAN+U+SOC single point with band energies (11 atoms, 36 k-points, bands at 15 k-points): 28 s on 16 vCPUs (AMD EPYC).", "Together these used 14 vCPU-hours."]}}